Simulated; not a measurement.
{"formula": "Ni2SiO4", "space_group": "Fd-3m", "property": "relaxed structure and ground state", "method": {"name": "r²SCAN", "program": "VASP 6.6.1", "in_general": "The crystal is relaxed with density functional theory in VASP, a plane-wave PAW code, using r²SCAN, a meta-GGA functional, with spin. DFT starts from a learned potential's guess (PET-MAD or PET-OMat) where that lies near the starting structure, and from the starting structure too where the guess goes far. A few collinear magnetic orders are tried wherever a moment survives, and the relaxation keeps the starting symmetry unless such an order lowers it. All this is at 0 K, for perfectly ordered crystals, without zero-point energy, spin–orbit coupling, a Hubbard U or long-range dispersion forces. VASP gives the energies, forces and stresses, and our own optimiser moves the atoms and the cell, with the stress corrected for the finite cutoff."}, "structure": {"origin_choice": 2, "cell": {"a": 8.042}, "sites": [["Ni", "16c", 0, 0, 0], ["Si", "8b", 0.375, 0.375, 0.375], ["O", "32e", 0.2561, 0.2561, 0.2561]], "relaxed_in": "r²SCAN", "starting_structure": "a measured one from the Crystallography Open Database", "before_relaxation": {"space_group": "Fd-3m", "origin_choice": 2, "cell": {"a": 8.045}, "sites": [["Ni", "16c", 0, 0, 0], ["Si", "8b", 0.375, 0.375, 0.375], ["O", "32e", 0.2561, 0.2561, 0.2561]]}}, "values": {"volume_Å3_per_atom": 9.29, "density_g_per_cm3": 5.35, "formation_energy_eV_per_atom": -1.963, "cohesive_energy_eV_per_atom": 5.56, "band_gap_eV": 2.76, "least_direct_gap_eV": 2.87, "magnetic_order": "antiferromagnetic", "net_spin_moment_μB_per_formula_unit": 0.0, "largest_atomic_spin_moment_μB": 1.66}, "measured": ["Measured at 293 K: a = 8.045 Å (Yamanaka, Physics and Chemistry of Minerals, 1986; COD 9005817). That crystal was made under high pressure. The relaxed volume is 0.1% smaller. In the measured cell, the relaxed fractional coordinates put every atom within 0.01 Å of its measured place."], "notes_on_the_results": {"notes": ["Relaxed Ni₂SiO₄: space group Fd-3m, 14 atoms in the primitive cell, 9.29 Å³ per atom, 5.35 g/cm³", "Neighbours: Ni has 6 O at 2.06 Å [NiO₆ octahedron]. Si has 4 O at 1.66 Å [SiO₄ tetrahedron]. O has 1 Si at 1.66 Å and 3 Ni at 2.06 Å. The shortest Ni–Ni distance is 2.84 Å, Ni–Si 3.33 Å and Si–Si 3.48 Å.", "Formation energy: −1.963 eV per atom, from ferromagnetic fcc Ni (space group Fm-3m), Si (space group Fd-3m) and O₂ molecules.", "Magnetism: antiferromagnetic, with no net moment. Spins are opposed in 1/4 of the Ni–Ni pairs at 2.84 Å. The spins form (111) layers 2.3 Å apart, two up and two down. The moments within atomic spheres, whose radii are about 0.4 of each atom's shortest bond and so grow with it, are Ni ±1.66; O ±0.12 and ±0.04 μB.", "This is the lowest state found from seven collinear starts. On the structure relaxed from parallel spins, rougher runs with fewer k-points give the states these energies in meV per Ni, by the share of Ni–Ni pairs that are opposed: this order (1/4 at 2.84 Å and half at 4.92 Å), −4.7; 1/3 at 2.84 Å and 2/3 at 4.92 Å, −4.0; parallel, 0; 2/3 at 2.84 Å and 1/3 at 4.92 Å, +1.3. With the full k-points, and relaxed only where that promised a gain, this state lies 2.9 meV per Ni below parallel spins. This order promised next to none, so its structure is the one to which the parallel start relaxed. The list leaves out further states, from +9.3 up.", "Band gap (r²SCAN): 2.76 eV, indirect. The least direct gap is 2.87 eV. That is in the zone of the magnetic cell, which is twice as large as the crystal's primitive cell and folds its bands."]}, "run_times": {"this_calculation": ["VASP, r²SCAN single point, 9 runs: from 2.2 min (14 atoms, 4×4×4 k-mesh, light settings) to 20 min (28 atoms, 32 k-points, spin-polarised, light settings) on 4 vCPUs (AMD EPYC), summing to 77 min.", "VASP, r²SCAN single point, 2 runs (28 atoms, 108 k-points, spin-polarised): 10 to 28 min each on 16 vCPUs (AMD EPYC).", "The learned potential PET-OMat, finite-difference Hessian to precondition DFT's relaxation (14 atoms): 12 s on 4 vCPUs (AMD EPYC).", "VASP, r²SCAN relaxation (14 atoms, 4×4×4 k-mesh, spin-polarised, 2 steps): 3.8 min on 16 vCPUs (AMD EPYC).", "VASP, r²SCAN single point with band energies (28 atoms, 108 k-points, bands at 74 k-points, spin-polarised): 37 min on 16 vCPUs (AMD EPYC).", "Together these used 26 vCPU-hours."]}}